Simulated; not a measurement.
{"material": "amorphous ZrO₂", "defect": "interstitial H", "method": "These results are calculated by density functional theory, in the hybrid HSE06 unless a key names another functional. The film is modelled by 6 periodic cells, with no surface, which were chosen from 12 for a low energy and a wide gap. First the learned potential PET-MAD-S 1.6 quenched them from the melt at about 70 K/ps, with springs to keep hot anions from pairing. r²SCAN then aged each by keeping whichever of over 100 local disturbances lowered it, and r²SCAN+rVV10 relaxed it to zero stress. Plain r²SCAN then relaxed its atoms once more. Each site is a random hollow of a cell. The film only relaxes about the defect, and isn't melted or annealed with it, so an impurity that was there during growth may be bonded otherwise. The search can move the defect by a bond or more, and to another place at each charge. Our plane-wave PAW DFT code relaxed each charge at fixed volume and spin, first in r²SCAN (500 eV) from distorted starts and from the neighbouring charges' structures, and then in HSE06 (450 eV) from the best of those, at Γ. Spin–orbit coupling and zero-point motion are left out. Charged cells have Kumagai and Oba's correction, and vertical levels that of Gake et al., both in our own code, with the film's dielectric constants from perturbation theory in r²SCAN, at Γ in one to three of its cells.", "known_error": "In our tests, mostly on vacancies, H and main-group guests in oxides and nitrides, a site's thermodynamic level in HSE06 moved by 0.05 eV in VASP at the same structures (root mean square), by 0.2 in a cell four times as large, and by 0.2 with 60% more starts, which moved a mean of six sites by 0.1. Most hardly moved, and a few by 1 eV or more. Those starts moved HSE06's vertical levels by 0.4 eV, and formation energies in both HSE06 and r²SCAN by 0.2, apart from two sites in Si₃N₄. Where we compared them, HSE06's gaps of such cells lay from about 1.5 eV under measured ones (SiO₂ and AlN) to about 1 over (Nb₂O₅), so whether a level near an edge is in a real film's gap isn't settled.", "check_against_measurements": "In HSE06, eleven vertical levels in amorphous oxides were 0.9 eV from measured absorption, photoemission and detrapping energies (root mean square), which misses our bar of 0.6, though an absorption also has the attraction that these leave out. The error in a change was 1.2 eV, against 2.1 for predicting none. HSE06's thermodynamic levels in two silicate glasses failed against redox potentials in melts: under 80% of pairs were in order, and changes were worse than predicting none. A melt compensates each charge and these cells don't, and the errors follow the defect's charge, by about 1 eV for each unit.", "definitions": "A level is the Fermi level at which two relaxed charges are equal in energy, whatever barrier lies between them. A vertical level keeps the atoms of its first charge, and has no attraction between electron and hole. Each method's edges are its own highest filled and lowest empty levels of the same cell with nothing added. They can be tail states, and they and the film's own traps can lie on the miscoordinated atoms that a fast quench leaves. U is the level at which a charge gains an electron less that at which it loses one. It is given only at sites where every carrier is on or beside the defect, so its mean needn't be the difference of the mean levels. A carrier counts as spread if under about half of it lies in a sphere of 15 atoms' volume. So small a cell can't hold a shallow, hydrogen-like state. A state with no unpaired electron is spin-restricted. Each method has its own state of each charge, which is the lowest that it found, except that one with a spread carrier has to be 0.7 eV lower to count, and one with a carrier trapped elsewhere 0.5 eV. Charges that weren't tried can be lower, as the film itself can trap further carriers. A bond is any contact within 0.45 Å of the covalent radii's sum that no third atom bridges at over 80°. Formation energies have the Fermi level at the method's own valence edge, and exchange atoms with H₂ molecules. They leave out what the glass itself gained, where undoing the defect shows a gain.", "charges_tried": ["+1", "0", "−1"], "sites": 12, "levels": [{"charges": "+1/0", "above_valence_edge_in_hse06_ev": {"mean": 4.52, "standard_deviation": 0.17, "sites": 12}, "below_conduction_edge_in_hse06_ev": {"mean": 0.69, "standard_deviation": 0.16, "sites": 12}, "above_valence_edge_by_site_in_hse06_ev": [4.61, 4.49, 4.76, 4.33, 4.69, 4.35, 4.73, 4.48, 4.65, 4.23, 4.55, 4.4], "above_valence_edge_where_all_carriers_are_on_or_beside_the_defect_in_hse06_ev": {"mean": 4.55, "sites": 1}, "above_valence_edge_in_r2scan_ev": {"mean": 3.68, "standard_deviation": 0.16, "sites": 12}, "notes_on_hse06": ["At 11 of the 12 sites a carrier lies mainly on the film's atoms beyond the defect's first neighbours at charge 0, in a trap that the film has anyway or that the defect made.", "At 1 of the 12 sites the spin changes on the atoms beside the H, and hardly on the H itself."]}, {"charges": "0/−1", "above_valence_edge_in_hse06_ev": {"mean": 3.23, "standard_deviation": 0.26, "sites": 12}, "below_conduction_edge_in_hse06_ev": {"mean": 1.98, "standard_deviation": 0.3, "sites": 12}, "above_valence_edge_by_site_in_hse06_ev": [3.01, 3.0, 3.03, 3.48, 2.8, 3.21, 3.27, 3.52, 3.43, 3.2, 3.67, 3.1], "above_valence_edge_where_all_carriers_are_on_or_beside_the_defect_in_hse06_ev": {"mean": 3.67, "sites": 1}, "above_valence_edge_in_r2scan_ev": {"mean": 2.38, "standard_deviation": 0.21, "sites": 12}, "notes_on_hse06": ["At 11 of the 12 sites a carrier lies mainly on the film's atoms beyond the defect's first neighbours at charge 0, in a trap that the film has anyway or that the defect made.", "At 1 of the 12 sites the spin changes on the atoms beside the H, and hardly on the H itself."]}, {"charges": "+1/−1", "above_valence_edge_in_hse06_ev": {"mean": 3.87, "standard_deviation": 0.14, "sites": 12}, "below_conduction_edge_in_hse06_ev": {"mean": 1.33, "standard_deviation": 0.17, "sites": 12}, "above_valence_edge_by_site_in_hse06_ev": [3.81, 3.74, 3.9, 3.91, 3.74, 3.78, 4.0, 4.0, 4.04, 3.71, 4.11, 3.75], "above_valence_edge_in_r2scan_ev": {"mean": 3.03, "standard_deviation": 0.12, "sites": 12}}], "vertical_levels": [{"from_charge": "0", "to_charge": "+1", "above_valence_edge_in_hse06_ev": {"mean": 3.49, "sites": 1}, "below_conduction_edge_in_hse06_ev": {"mean": 1.77, "sites": 1}, "above_valence_edge_by_site_in_hse06_ev": [null, null, null, null, null, null, null, null, null, null, 3.49, null], "notes_on_hse06": ["At 11 of the 12 sites there is no value, as a carrier lay away from the defect, the orbital nearest the gap wasn't the defect's, the changed state wasn't found on it, or a calculation failed. The mean leaves such sites out."]}, {"from_charge": "−1", "to_charge": "0", "above_valence_edge_in_hse06_ev": {"mean": 0.35, "standard_deviation": 0.18, "sites": 12}, "below_conduction_edge_in_hse06_ev": {"mean": 4.86, "standard_deviation": 0.23, "sites": 12}, "above_valence_edge_by_site_in_hse06_ev": [0.48, 0.4, 0.48, 0.2, 0.18, 0.43, 0.22, 0.25, 0.6, 0.4, 0.55, -0.03], "notes_on_hse06": ["At 1 of the 12 sites it lies within the valence band."]}], "u_by_charge_in_hse06_ev": {"0": {"mean": -0.89, "sites": 1}}, "states_in_hse06": [{"charge": "+1", "sites_by_where_its_carriers_lie": {"on or beside the defect": 12}, "sites_where_it_is_the_lowest_of_the_charges_tried_somewhere_in_the_gap": 12, "sites_by_unpaired_electrons": {"0": 12}, "bonds_of_the_added_H": {"O": {"mean_number": 1.0, "mean_length_angstrom": 0.97}}, "formation_energy_in_hse06_ev": {"mean": -3.36, "standard_deviation": 0.2, "sites": 12}, "formation_energy_in_r2scan_ev": {"mean": -2.52, "standard_deviation": 0.19, "sites": 12}}, {"charge": "0", "sites_by_where_its_carriers_lie": {"some trapped elsewhere in the film": 11, "on or beside the defect": 1}, "sites_where_it_is_the_lowest_of_the_charges_tried_somewhere_in_the_gap": 0, "sites_by_unpaired_electrons": {"1": 12}, "sites_by_element_with_most_spin": {"Zr": 12}, "the_guests_spin_and_bonds_are_of": "the 1 of these sites with no carrier elsewhere", "spin_on_the_added_H_where_the_state_has_unpaired_electrons": {"mean": 0.01, "sites": 1}, "bonds_of_the_added_H": {"O": {"mean_number": 1.0, "mean_length_angstrom": 0.97}}, "formation_energy_in_hse06_ev": {"mean": 1.17, "standard_deviation": 0.15, "sites": 12}, "formation_energy_in_r2scan_ev": {"mean": 1.15, "standard_deviation": 0.14, "sites": 12}}, {"charge": "−1", "sites_where_it_is_the_lowest_of_the_charges_tried_somewhere_in_the_gap": 12, "sites_by_unpaired_electrons": {"0": 12}, "bonds_of_the_added_H": {"Zr": {"mean_number": 2.2, "mean_length_angstrom": 2.02}}, "formation_energy_in_hse06_ev": {"mean": 4.39, "standard_deviation": 0.21, "sites": 12}, "formation_energy_in_r2scan_ev": {"mean": 3.53, "standard_deviation": 0.2, "sites": 12}}], "film": {"cells": 6, "atoms_in_a_cell": {"O": 72, "Zr": 36}, "atoms_of_all_its_cells_by_number_of_bonds_in_r2scan": {"O": {"2": 12, "3": 262, "4": 156, "5": 2}, "Zr": {"5": 6, "6": 79, "7": 109, "8": 21, "9": 1}}, "density_in_r2scan_rvv10_g_per_cm3": 5.51, "static_dielectric_constant_in_r2scan": 21.55, "electronic_dielectric_constant_in_r2scan": 4.72, "gap_in_hse06_ev": 5.21, "gap_in_r2scan_ev": 4.05, "cells_found_to_trap_one_hole_stably_with_nothing_added_in_hse06": "6 of 6", "level_of_that_hole_above_valence_edge_in_hse06_ev": {"mean": 0.97, "standard_deviation": 0.06, "sites": 6}, "cells_found_to_trap_one_electron_stably_with_nothing_added_in_hse06": "6 of 6", "level_of_that_electron_above_valence_edge_in_hse06_ev": {"mean": 4.61, "standard_deviation": 0.12, "sites": 6}}, "run_times": ["a batch of r²SCAN relaxations in our DFT code, 229 runs (108 to 109 atoms): 10 to 782 s each on 16 vCPUs (AMD EPYC, Intel Xeon).", "a batch of HSE06 relaxations in our DFT code, 56 runs (2 to 109 atoms): 13 to 701 s each on 16 vCPUs (AMD EPYC).", "a batch of HSE06 single points in our DFT code, 12 runs (109 atoms): 80 to 150 s each on 16 vCPUs (AMD EPYC)."]}